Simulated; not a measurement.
{"formula": "Hf2FeAu", "space_group": "P4/mmm", "property": "Bader charges", "method": {"name": "r²SCAN, with Bader's analysis of the density", "program": "our DFT code", "known_error": "In our tests on over 100 crystals, our DFT code's and VASP's mean charges of an element differed by 0.01 e in the median, and by about 0.3 e at most, in perchlorates, where our DFT code's match a calculation with all the electrons."}, "notes": ["A Bader charge is not an oxidation state: in a salt it's usually smaller, and in an alloy it also counts how the atoms share the space.", "Our own script averages the atoms' charges, and gives any maximum of the density on a bond between two like atoms of a non-metal or metalloid to those atoms.", "Electrons between the atoms, as in an electride, count as an atom's unless the density has a maximum there.", "The values leave out spin–orbit coupling.", "The remaining notes are on the crystal's structure and ground state.", "r²SCAN puts the magnetic metals Cr, Fe and Co too low in energy beside many of their compounds, so one that has been made can seem unstable, most of all where that element is among its competing phases.", "r²SCAN can give a metal moments that are too large, or that the real one lacks, and can choose the wrong order."], "structure": {"cell": {"a": 3.234, "c": 6.78}, "sites": [["Hf", "2g", 0, 0, 0.2258], ["Fe", "1c", 0.5, 0.5, 0], ["Au", "1d", 0.5, 0.5, 0.5]], "relaxed_in": "r²SCAN", "starting_structure": "a calculated one from the Alexandria database"}, "values": {"mean_charges_e": {"Hf": 1.38, "Fe": -1.23, "Au": -1.54}, "mean_basin_volumes_Å3": {"Hf": 14.6, "Fe": 17.6, "Au": 24.1}}, "ground_state": {"method": "r²SCAN", "program": "our DFT code", "energy_above_hull_meV_per_atom": 75, "magnetic_order": "antiferromagnetic"}, "run_times": {"this_property": ["Our DFT code, r²SCAN single point with Bader charges (8 atoms, 1,536 k-points, spin-polarised): 41 s on 16 vCPUs (AMD EPYC)."]}}